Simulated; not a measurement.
{"formula": "RhSn2", "space_group": "I4/mcm", "property": "relaxed structure and ground state", "method": {"name": "PBEsol", "program": "VASP 6.6.1", "in_general": "The crystal is relaxed with density functional theory in VASP, a plane-wave PAW code, using PBEsol, a GGA functional, with spin. DFT starts from a learned potential's guess (PET-MAD or PET-OMat) where that lies near the starting structure, and from the starting structure too where the guess goes far. A few collinear magnetic orders are tried wherever a moment survives, and the relaxation keeps the starting symmetry unless such an order lowers it. All this is at 0 K, for perfectly ordered crystals, without zero-point energy, spin–orbit coupling, a Hubbard U or long-range dispersion forces. VASP gives the energies, forces and stresses, and our own optimiser moves the atoms and the cell, with the stress corrected for the finite cutoff."}, "structure": {"cell": {"a": 6.402, "c": 5.67}, "sites": [["Rh", "4a", 0, 0, 0.25], ["Sn", "8h", 0.1622, 0.6622, 0]], "relaxed_in": "PBEsol", "starting_structure": "a measured one from the Crystallography Open Database", "before_relaxation": {"space_group": "I4/mcm", "cell": {"a": 6.41, "c": 5.656}, "sites": [["Rh", "4a", 0, 0, 0.25], ["Sn", "8h", 0.1605, 0.6605, 0]]}}, "values": {"volume_Å3_per_atom": 19.36, "density_g_per_cm3": 9.73, "formation_energy_eV_per_atom": -0.437, "band_gap_eV": 0.0, "magnetic_order": "none"}, "measured": ["Measured at an unlisted temperature: a = 6.410 Å and c = 5.656 Å (Havinga et al., Journal of the Less-Common Metals 27, 169, 1972; COD 1523795). The relaxed volume is the same. In the measured cell, the relaxed fractional coordinates put every atom within 0.02 Å of its measured place."], "notes_on_the_results": {"notes": ["Relaxed RhSn₂: space group I4/mcm, 6 atoms in the primitive cell, 19.36 Å³ per atom, 9.73 g/cm³", "Neighbours: Rh has 8 Sn at 2.79 Å and 2 Rh at 2.83 Å. Sn has 4 Rh at 2.79 Å and 11 Sn at 2.94 to 3.51 Å.", "Formation energy: −0.437 eV per atom, from fcc Rh (space group Fm-3m) and white Sn (space group I4_1/amd; PBEsol puts this form 30 meV per atom lower than grey Sn).", "Magnetism: no moments. No lower state came from starting with parallel spins.", "Band gap (PBEsol): none, so it is a metal. The density of states at the Fermi level, averaged over about 0.1 eV, is 0.42 per eV per atom."]}, "run_times": {"this_calculation": ["VASP, PBEsol single point, 4 runs (6 atoms): from 18 s (45 k-points, spin-polarised, light settings) to 44 s (192 k-points, spin-polarised, light settings) on 16 vCPUs, summing to 2.0 min.", "The learned potential PET-OMat, finite-difference Hessian to precondition DFT's relaxation, 2 runs (6 atoms): 7 s each on 4 vCPUs (Intel Xeon).", "VASP, PBEsol relaxation, 2 runs (6 atoms, 3 steps): 59 s (192 k-points) and 1.7 min (360 k-points) on 16 vCPUs.", "VASP, PBEsol single point with band energies (6 atoms, 360 k-points, bands at 94 k-points): 70 s on 16 vCPUs (Intel Xeon).", "Together these used 95 vCPU-minutes."]}}